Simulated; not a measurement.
{"formula": "MnSe", "space_group": "P6_3mc", "property": "core-level shift in X-ray photoemission", "of": {"line": "Mn 2p", "reference": "ferromagnetic MnP, in space group 62"}, "method": {"name": "r²SCAN without spin–orbit coupling, with a core electron taken out of one atom in a supercell of 32 atoms, and the valence electrons relaxed (ΔSCF). Our own script subtracts the reference crystal's result", "program": "VASP 6.6.1, with our DFT code and pydefect 0.10.1 for a charged supercell's images", "known_error": "Our only tests on magnets were ten lines of Fe, Co, Ni, NiO, Co₃Sn₂S₂, CuBi₂O₄ and VN (to which r²SCAN gives moments), of which divalent Cu's lay 1.5 eV below the measured one, and the others from 0.7 below to 0.4 above, while in ionic oxides without moments most lines were about 1 eV too high."}, "notes": ["The hole leaves the supercell charged. The screening part includes a correction of +0.38 eV for its periodic images, with the electrons' permittivity of 5.8 to 6.0 that our DFT code gives in PBEsol+U.", "Counted from the valence band's top, as the known error's measurements of such crystals are too, a shift tells as much of that top as of the atom's charge. Counted from the Fermi level, as most spectra are, the line would lie higher by up to that top's real distance from the conduction band. The top is r²SCAN's, whose error differs between kinds of state, so a small shift between two crystals with unlike tops may be the functional's.", "A positive shift is a higher binding energy than the reference's. The initial-state part is from the level's depth in the ground state, and the screening part is positive where the hole is screened less well than in the reference. Satellites, vibrations and surfaces are left out.", "The level's depth is from the crystal's own cell, and the screening part from two runs of the supercell with the same settings, with the hole and without. There the hole's atom is a species of its own, and the others may have softer PAW files.", "The reference was calculated at its measured structure.", "The remaining notes are on the crystal's structure and ground state.", "r²SCAN can choose the wrong magnetic order, or give one to a crystal that really has none."], "caution": "Some of these results are doubtful; see the notes after them.", "values": {"binding_energy_from_the_valence_band_top_eV": 639.35, "binding_energy_shift_eV": 0.65, "initial_state_part_eV": -1.39, "screening_part_eV": 2.03, "counted_from": "the valence band's top", "reference_counted_from": "the Fermi level"}, "structure": {"cell": {"a": 4.133, "c": 6.767}, "sites": [["Mn", "2b", "1/3", "2/3", 0], ["Se", "2b", "1/3", "2/3", 0.3746]], "relaxed_in": "r²SCAN", "starting_structure": "a measured one from the Crystallography Open Database"}, "ground_state": {"method": "r²SCAN", "program": "our DFT code", "energy_above_hull_meV_per_atom": 0, "magnetic_order": "antiferromagnetic"}, "notes_on_the_results": {"notes": ["The spins were started in the crystal's antiferromagnetic order. The calculated moment on Mn, if it is real, would split the line into a multiplet. That is left out, since the level is averaged over both spins, so a spectrum's tallest peak may lie elsewhere. The hole changes its atom's valence moment from 4.3 to 3.6 μB. A real line then has satellites, and this is the energy of its best screened part.", "In the reference, the hole changes its atom's moment from 1.9 to 0.3 μB, which is part of the screening there.", "The remaining notes are on the crystal's structure and ground state.", "In its magnetic order, a distortion strains the crystal by up to 0.5%, which is averaged out in the structure that is given.", "Without a U, the gap in r²SCAN of a compound with moments on an open d shell can be several times too narrow."]}, "run_times": {"this_property": ["Our DFT code, PBEsol+U DFPT permittivity and Born charges with their ground state (8 atoms, 90 k-points, further k-points of its own for the field's response, spin-polarised): 31 s on 16 vCPUs (AMD EPYC).", "pydefect, image-charge correction: 2 s on 4 vCPUs (AMD EPYC).", "Its runs, timed or not, include those on its reference."]}}